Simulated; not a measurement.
{"formula": "Cs3La2AcS6", "space_group": "C2/m", "property": "electric field gradients and quadrupole couplings", "method": {"name": "r²SCAN+rVV10", "program": "dft", "known_error": "In our tests on 74 crystals, 83 quadrupole couplings of various elements lay typically 10% from the measured ones, and within 25% four times in five, though small ones can be far off."}, "notes": ["The gradients are for atoms at rest. Vzz is the tensor's principal value of largest size. A coupling is the size of eQVzz/h, for the isotope's tabulated quadrupole moment Q (Stone, IAEA, INDC(NDS)-0833, 2021). A site's number counts its element's sites in the structure's order.", "We haven't compared a gradient at Ac with measurement, so the known error doesn't cover it.", "The values leave out spin–orbit coupling.", "The remaining notes are on the crystal's structure and ground state.", "The gap in r²SCAN+rVV10 is typically 20 to 30% too narrow, by our tests."], "caution": "Some of these results are doubtful; see the notes after them.", "structure": {"cell": {"a": 7.547, "b": 13.071, "c": 8.425, "beta": 107.39}, "sites": [["Cs", "2a", 0, 0, 0], ["Cs", "4g", 0, 0.3345, 0], ["La", "4h", 0, 0.1668, 0.5], ["Ac", "2d", 0, 0.5, 0.5], ["S", "4i", 0.2227, 0, 0.6907], ["S", "8j", 0.2343, 0.3296, 0.6914]], "relaxed_in": "r²SCAN+rVV10", "starting_structure": "a calculated one from the Alexandria database"}, "values": {"sites": {"Cs1": {"Vzz_1e21_V_per_m2": -12.8, "asymmetry": 0.05, "isotope": "133Cs", "quadrupole_coupling_size_MHz": 1.06, "highest_NQR_line_MHz": 0.227}, "Cs2": {"Vzz_1e21_V_per_m2": -12.7, "asymmetry": 0.01, "isotope": "133Cs", "quadrupole_coupling_size_MHz": 1.05, "highest_NQR_line_MHz": 0.225}, "La": {"Vzz_1e21_V_per_m2": 6.03, "asymmetry": 0.01, "Vzz_axis": "at 58° to its shortest bond (to S)", "isotope": "139La", "quadrupole_coupling_size_MHz": 30.1, "highest_NQR_line_MHz": 6.44}, "Ac": {"Vzz_1e21_V_per_m2": 18.1, "asymmetry": 0.02}, "S1": {"Vzz_1e21_V_per_m2": -0.37, "asymmetry": 0.72, "isotope": "33S", "quadrupole_coupling_size_MHz": 0.62, "highest_NQR_line_MHz": 0.336}, "S2": {"Vzz_1e21_V_per_m2": -0.36, "asymmetry": 0.86, "isotope": "33S", "quadrupole_coupling_size_MHz": 0.602, "highest_NQR_line_MHz": 0.336}}}, "ground_state": {"method": "r²SCAN+rVV10", "program": "dft", "energy_above_hull_meV_per_atom": 4, "magnetic_order": "none"}, "notes_on_the_results": {"notes": ["Where the asymmetry is near 1, Vzz's sign and axis say little."]}, "run_times": {"this_property": ["r²SCAN+rVV10 single point with electric field gradients (12 atoms, 100 k-points): 12 s on 16 vCPUs (Intel Xeon)."]}}